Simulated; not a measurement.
{"formula": "BaIn2Se4", "space_group": "Fddd", "property": "point defect", "of": {"defect": "In on Ba's site", "site": ["Ba", "8a", 0.125, 0.125, 0.125]}, "method": {"name": "DD-RSH-CAM supercell at one k-point, with the atoms held where r²SCAN+rVV10 left them after a search in PBEsol, and corrected for its size", "program": "VASP 6.6.1, with our DFT code for the band gap and the permittivities, and pydefect 0.10.1 for the correction"}, "notes": ["Charges from +1 to −1 were calculated, in a supercell of 56 atoms whose images lie 13.2 Å apart. There, at one mean-value k-point, away from Γ, VASP relaxed 15 defect structures with PBEsol, and then, with r²SCAN+rVV10, the best at each charge that the defect held. A relaxation stops, often at its first step in the second functional, once it is predicted to gain under 4 meV more in the first or 8 meV in the second, and that gain is counted. One that runs out of steps may have up to 50 meV left. The size correction (after Kumagai and Oba) uses a static permittivity of 8.0 to 10.6 by axis. Of three sites it is on the one that is lowest at a charge of +1, by 0.01 and 0.09 eV in PBEsol. Its other charges were started only there, and on another site its levels may differ.", "Only the nearest neighbours are listed, so longer bonds may be left out.", "The remaining notes are on the crystal's structure and ground state.", "The gap in r²SCAN+rVV10 is typically 20 to 30% too narrow, by our tests."], "caution": "Some of these results are doubtful; see the notes after them.", "values": {"host_band_gap_eV": 3.21, "stable_charges": [1, 0, -1], "transition_levels": [{"charges": "+1/0", "above_valence_band_eV": 1.42, "below_conduction_band_eV": 1.79}, {"charges": "0/-1", "above_valence_band_eV": 1.65, "below_conduction_band_eV": 1.56}]}, "structure": {"origin_choice": 2, "cell": {"a": 13.639, "b": 22.529, "c": 22.768}, "sites": [["Ba", "8a", 0.125, 0.125, 0.125], ["Ba", "8b", 0.125, 0.125, 0.625], ["Ba", "16g", 0.125, 0.125, 0.3726], ["In", "32h", 0.0868, 0.3043, 0.2498], ["In", "32h", 0.1245, 0.2613, 0.7507], ["Se", "32h", 0.001, 0.25, 0.3372], ["Se", "32h", 0.0014, 0.2504, 0.6633], ["Se", "32h", 0.0043, 0.0927, 0.2488], ["Se", "32h", 0.0166, 0.0853, 0.7512]], "relaxed_in": "r²SCAN+rVV10", "starting_structure": "a calculated one from the Materials Project"}, "ground_state": {"method": "r²SCAN+rVV10", "program": "our DFT code", "energy_above_hull_meV_per_atom": 0, "magnetic_order": "none"}, "notes_on_the_results": {"notes": ["VASP then ran DD-RSH-CAM on three of the defect's structures and on the perfect cell, with the atoms held. Those are the states that were stable in r²SCAN or might become so, and the hybrid hasn't tested any other charge. The valence-band top is the perfect cell's highest level, moved by r²SCAN's step from its k-point to the true top, and the gap of 3.2 eV is DD-RSH-CAM's by our DFT code. DD-RSH-CAM's share of exact exchange falls from 100% at short range to 17% at long range, which is the inverse of the crystal's electronic permittivity, and is half way between at 0.4 Å.", "As the Fermi level rises through the gap, the defect's charge goes from +1 to 0, then −1. (+1/0) lies 1.42 eV above the valence-band top and 1.79 eV below the conduction-band bottom. (0/−1) lies 1.65 eV above the valence-band top and 1.56 eV below the conduction-band bottom.", "Counting from the valence-band top, the study from r²SCAN+rVV10's energies, in HSE06's gap of 2.7 eV, has (+1/0) at 1.03 eV; (0/−1) at 1.31 eV. That puts (+1/0) 1.64 eV and (0/−1) 1.36 eV below HSE06's conduction-band bottom.", "At a charge of +1, it has 6 Se at 2.70 to 3.43 Å, where Ba had 8 Se at 3.34 to 3.41 Å (of which 2 Se are now 4.21 Å away), and lies 0.9 Å off the site. At a charge of 0, with one unpaired electron and 50% of the atoms' spin on one In, it has 6 Se at 2.90 to 3.34 Å, where Ba had 8 Se at 3.34 to 3.41 Å (of which 2 Se are now 3.91 Å away), and lies 0.6 Å off the site. At a charge of −1, it has 8 Se at 3.29 to 3.45 Å, where Ba had 8 Se at 3.34 to 3.41 Å.", "The charge 0 is stable by only 0.11 eV, which is within this method's error, so it may not be stable at all."], "on_the_method": {"known_error": "This sort of defect wasn't checked systematically, but donors' levels deeper than 0.1 eV were 0.4 eV from measured ones on average, and anion vacancies' 0.2 eV."}}, "run_times": {"this_property": ["Our DFT code, r²SCAN DFPT permittivity and Born charges with their ground state (56 atoms, 2×2×2 k-mesh, further k-points of its own for the field's response): 6.3 min on 16 vCPUs (AMD EPYC).", "Our DFT code, RPA@r²SCAN dielectric matrix at one q-point with its ground state (56 atoms, 1 k-point, 7,296 empty bands, 100 eV screening cutoff): 57 min on 16 vCPUs (AMD EPYC).", "Our DFT code, DD-RSH-CAM single point (56 atoms, 3 k-points): 8.5 min on 32 vCPUs (AMD EPYC).", "Our DFT code, r²SCAN single point, 2 runs (56 atoms): 13 s (9 k-points) and 30 s (3×3×3 k-mesh) on 16 vCPUs (AMD EPYC).", "Our DFT code, r²SCAN single point with band energies, 3 runs (56 atoms): from 22 s (9 k-points, bands at 4 k-points) to 35 s (3×3×3 k-mesh, bands at 4 k-points) on 16 vCPUs (AMD EPYC), summing to 90 s.", "Our DFT code, HSE06 single point (56 atoms, 3 k-points): 6.6 min on 32 vCPUs (AMD EPYC).", "Our DFT code, r²SCAN DFPT Γ-point phonons, permittivity and Born charges with their ground state (56 atoms, 2×2×2 k-mesh, further k-points of its own for the field's response): 9.4 min on 16 vCPUs (AMD EPYC).", "pydefect, finite-size charge corrections, 15 runs: 1 to 3 s each on 4 vCPUs (AMD EPYC), summing to 30 s.", "Its runs, timed or not, include those on the perfect crystal, and the semilocal search for the defect's structures."]}}